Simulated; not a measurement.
{"formula": "Rb3Sr3IO8", "space_group": "R-3m", "property": "band gap", "method": {"name": "HSE06, without phonons or spin–orbit coupling, but for the values that name the coupling", "program": "dft", "known_error": "In our tests on 150 semiconductors to which it gave 1 to 4 eV, HSE06 missed the measured gap by 0.3 eV on average, and was up to about 1 eV too narrow in ionic ones."}, "notes": ["The change that spin–orbit coupling makes to the gap is from HSE06 made self-consistent with it."], "values": {"band_gap_eV": 1.79, "gap_type": "direct", "valence_top_at": "Γ", "conduction_bottom_at": "Γ", "least_direct_gap_eV": 1.79, "band_gap_with_spin_orbit_eV": 1.79, "least_direct_gap_with_spin_orbit_eV": 1.79}, "structure": {"cell": {"a": 7.267, "c": 19.606}, "sites": [["Rb", "9d", 0.5, 0, 0.5], ["Sr", "9e", 0.5, 0, 0], ["I", "3a", 0, 0, 0], ["O", "6c", 0, 0, 0.2718], ["O", "18h", 0.1253, 0.8747, 0.0549]], "relaxed_in": "r²SCAN", "starting_structure": "a calculated one from the Alexandria database"}, "ground_state": {"method": "r²SCAN", "program": "dft", "energy_above_hull_meV_per_atom": 49, "band_gap_eV": 0.8, "band_gap_with_spin_orbit_eV": 0.8, "magnetic_order": "none"}, "run_times": {"this_property": ["HSE06 single point, 2 runs (15 atoms): 13 s (16 k-points) and 23 s (4×4×4 k-mesh) on 16 vCPUs (Intel Xeon).", "HSE06+SOC single point (15 atoms, 16 k-points): 39 s on 16 vCPUs (Intel Xeon).", "Together these used 20 vCPU-minutes."]}}